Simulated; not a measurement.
{"series": "Loss of OEt from M(OMe)3(OEt) as a radical, in the gas", "what_changes": "the central atom, M", "about": "These values are gathered from the members' own records, and the series may have further members that aren't given here. A pair of members is compared in the methods that have both. The methods disagree on it if two put it in opposite orders, each by more than any stated margin, and it's otherwise too close to tell if one is within that margin. Signs are counted likewise. A percentage is null where the mean size is within the margin. Agreement between methods doesn't show that they're right.", "quantities": [{"quantity": "the reaction's enthalpy at 298 K, in kJ/mol", "methods_and_checks": [{"for": ["Ti(OMe)3(OEt)", "Zr(OMe)3(OEt)", "Hf(OMe)3(OEt)"], "about": "Single points, in Gaussian bases, on PBE0-D3(BJ) structures, with shared vibrational and spin–orbit terms. CCSD(T) is in a triple-zeta basis, with MP2's correction to quadruple zeta. A member may never have been made. The check that follows covers only the members that are marked as within it. On 30 measured transition metals' bond enthalpies (nearly all to F, Cl or methyl, and none of them to Zr or Hf), ωB97M-V is off by a mean of 18 kJ/mol (4.8%), and passes the marks that were set beforehand."}, {"for": ["Si(OMe)3(OEt)"], "about": "Single points, in Gaussian bases, on PBE0-D3(BJ) structures, with shared vibrational and spin–orbit terms. CCSD(T) is in a triple-zeta basis, with MP2's correction to quadruple zeta. A member may never have been made. The check that follows covers only the members that are marked as within it. On 36 measured main-group bond enthalpies (nearly all to H, halogens or alkyls, and none of them to Ga or In), ωB97M-V is off by a mean of 10 kJ/mol (3.1%), and passes the marks that were set beforehand."}], "members": [{"member": "Ti(OMe)3(OEt)", "note": "ωB97M-V's reaction energy is 29 kJ/mol below CCSD(T)'s 416 (both electronic), so the main value is unsure.", "ωB97M-V": 372.3, "PBE0-D3(BJ)": 372.1, "r²SCAN-D4": 393.8, "ωB97M(2)": 393.3, "CCSD(T)": 401.7}, {"member": "Zr(OMe)3(OEt)", "ωB97M-V": 465.4, "PBE0-D3(BJ)": 447.7, "r²SCAN-D4": 443.1, "ωB97M(2)": 469.1, "CCSD(T)": 475.1}, {"member": "Hf(OMe)3(OEt)", "ωB97M-V": 483.4, "PBE0-D3(BJ)": 462.6, "r²SCAN-D4": 459.2, "ωB97M(2)": 486.7, "CCSD(T)": 498.4}, {"member": "Si(OMe)3(OEt)", "ωB97M-V": 521.6, "PBE0-D3(BJ)": 488.0, "r²SCAN-D4": 481.6, "ωB97M(2)": 521.4, "CCSD(T)": 527.9}], "agreement": {"margin": 4.0, "all methods": {"on_each_member's_sign": {"agree": 4, "disagree": 0}, "on_each_pair's_order": {"agree": 6, "disagree": 0}}, "PBE0-D3(BJ) against ωB97M-V": {"on_each_member's_sign": {"agree": 4, "disagree": 0}, "on_each_pair's_order": {"agree": 6, "disagree": 0}, "mean_difference": -18.1, "mean_absolute_difference_as_percent_of_the_mean_size": 3.9, "mean_absolute_difference_in_changes_between_members_as_percent_of_their_mean_size": 22.2}, "r²SCAN-D4 against ωB97M-V": {"on_each_member's_sign": {"agree": 4, "disagree": 0}, "on_each_pair's_order": {"agree": 6, "disagree": 0}, "mean_difference": -16.2, "mean_absolute_difference_as_percent_of_the_mean_size": 5.9, "mean_absolute_difference_in_changes_between_members_as_percent_of_their_mean_size": 40.0}, "ωB97M(2) against ωB97M-V": {"on_each_member's_sign": {"agree": 4, "disagree": 0}, "on_each_pair's_order": {"agree": 6, "disagree": 0}, "mean_difference": 6.95, "mean_absolute_difference_as_percent_of_the_mean_size": 1.5, "mean_absolute_difference_in_changes_between_members_as_percent_of_their_mean_size": 13.7}, "CCSD(T) against ωB97M-V": {"on_each_member's_sign": {"agree": 4, "disagree": 0}, "on_each_pair's_order": {"agree": 6, "disagree": 0}, "mean_difference": 15.1, "mean_absolute_difference_as_percent_of_the_mean_size": 3.3, "mean_absolute_difference_in_changes_between_members_as_percent_of_their_mean_size": 16.0}}}, {"quantity": "the length of the bond that breaks, in Å", "methods_and_checks": ["Relaxed in PBE0-D3(BJ), in the DFT code. On 33 measured gas-phase bond lengths, PBE0-D3(BJ) is off by a mean of 0.009 Å (0.5%), and passes the marks that were set beforehand."], "members": [{"member": "Ti(OMe)3(OEt)", "PBE0-D3(BJ)": 1.785}, {"member": "Zr(OMe)3(OEt)", "PBE0-D3(BJ)": 1.925}, {"member": "Hf(OMe)3(OEt)", "PBE0-D3(BJ)": 1.916}, {"member": "Si(OMe)3(OEt)", "PBE0-D3(BJ)": 1.623}]}]}